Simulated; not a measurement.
{"series": "on bare W(110): TiCl₄ loses one Cl after another, the first as it arrives from the gas", "what_changes": "the number of ligands already lost", "about": "These values are gathered from the members' own records, and the series may have further members that aren't given here. A pair of members is compared in the methods that have both. The methods disagree on it if two put it in opposite orders, each by more than any stated margin, and it's otherwise too close to tell if one is within that margin. Signs are counted likewise. A percentage is null where the mean size is within the margin. Agreement between methods doesn't show that they're right.", "quantities": [{"quantity": "the largest rise on the whole way from the reactants to the products, any desorption included, in eV", "methods_and_checks": [{"for": ["0"], "about": "Plane-wave PAW DFT on slabs in the DFT code, with no zero-point terms. A learned potential proposed the structures, r²SCAN+rVV10 converged them, and any other method is a single point on those. This sort of step missed our check against measurements. Against 10 barriers from the gas to the dissociation of H₂, CH₄ and NH₃ on elemental metals, derived from experiments, r²SCAN+rVV10 was off by 0.34 eV on average (55% of their mean size), and too low in 9. Of 24 differences over 0.3 eV between those cases, r²SCAN+rVV10 had the right sign in 24, and was off by 0.26 eV (35%) on average. Most of the references are for a rigid face, where ours relaxes. That of H₂ on Ru is on the way in from the gas, where ours is a later saddle. No precursor was checked. RPBE has no dispersion term, so can put a state that dispersion binds, as it does a large adsorbed molecule, far too high. The methods' agreement is therefore also counted without it."}, {"for": ["1", "2"], "about": "Plane-wave PAW DFT on slabs in the DFT code, with no zero-point terms. A learned potential proposed the structures, r²SCAN+rVV10 converged them, and any other method is a single point on those. This sort of step hasn't been checked against measurements. Where 17 of our saddles' energies from the gas were set against experiments, mostly for small molecules on silicon and metals, r²SCAN+rVV10 was off by 0.38 eV on average (70% of their mean size), and too low in 16. On the same structures the error was 0.30 eV (55%) in rev-vdW-DF2, 0.28 eV (51%) in RPBE. RPBE has no dispersion term, so can put a state that dispersion binds, as it does a large adsorbed molecule, far too high. The methods' agreement is therefore also counted without it."}], "members": [{"member": "0", "note": "A path with no barrier was found. The rise from the adsorbed complex is unknown."}, {"member": "1", "note": "No saddle was found. Its own record lists a doubt. It counts from a metastable form of the surface, which other members may not.", "r²SCAN+rVV10": 0.05, "rev-vdW-DF2": 0.08, "RPBE": 0.18}, {"member": "2", "r²SCAN+rVV10": 0.7, "rev-vdW-DF2": 0.69, "RPBE": 0.77}], "agreement": {"margin": 0.03, "all methods but RPBE": {"on_each_member's_sign": {"agree": 2, "disagree": 0}, "on_each_pair's_order": {"agree": 1, "disagree": 0}}, "all methods": {"on_each_member's_sign": {"agree": 2, "disagree": 0}, "on_each_pair's_order": {"agree": 1, "disagree": 0}}, "rev-vdW-DF2 against r²SCAN+rVV10": {"on_each_member's_sign": {"agree": 2, "disagree": 0}, "on_each_pair's_order": {"agree": 1, "disagree": 0}, "mean_difference": 0.01, "mean_absolute_difference_as_percent_of_the_mean_size": 5.3, "mean_absolute_difference_in_changes_between_members_as_percent_of_their_mean_size": 6.2}, "RPBE against r²SCAN+rVV10": {"on_each_member's_sign": {"agree": 2, "disagree": 0}, "on_each_pair's_order": {"agree": 1, "disagree": 0}, "mean_difference": 0.1, "mean_absolute_difference_as_percent_of_the_mean_size": 26.7, "mean_absolute_difference_in_changes_between_members_as_percent_of_their_mean_size": 9.2}}}, {"quantity": "the reaction energy, in eV", "methods_and_checks": [{"for": ["0"], "about": "Plane-wave PAW DFT on slabs in the DFT code, with no zero-point terms. A learned potential proposed the structures, r²SCAN+rVV10 converged them, and any other method is a single point on those. This sort of step missed our check against measurements. Against 10 barriers from the gas to the dissociation of H₂, CH₄ and NH₃ on elemental metals, derived from experiments, r²SCAN+rVV10 was off by 0.34 eV on average (55% of their mean size), and too low in 9. Of 24 differences over 0.3 eV between those cases, r²SCAN+rVV10 had the right sign in 24, and was off by 0.26 eV (35%) on average. Most of the references are for a rigid face, where ours relaxes. That of H₂ on Ru is on the way in from the gas, where ours is a later saddle. No precursor was checked. RPBE has no dispersion term, so can put a state that dispersion binds, as it does a large adsorbed molecule, far too high. The methods' agreement is therefore also counted without it."}, {"for": ["1", "2"], "about": "Plane-wave PAW DFT on slabs in the DFT code, with no zero-point terms. A learned potential proposed the structures, r²SCAN+rVV10 converged them, and any other method is a single point on those. This sort of step hasn't been checked against measurements. Where 17 of our saddles' energies from the gas were set against experiments, mostly for small molecules on silicon and metals, r²SCAN+rVV10 was off by 0.38 eV on average (70% of their mean size), and too low in 16. On the same structures the error was 0.30 eV (55%) in rev-vdW-DF2, 0.28 eV (51%) in RPBE. RPBE has no dispersion term, so can put a state that dispersion binds, as it does a large adsorbed molecule, far too high. The methods' agreement is therefore also counted without it."}], "members": [{"member": "0", "note": "Its own record lists a doubt. On a finer k-mesh, r²SCAN+rVV10 gives -3.73 eV. A deeper minimum, in which a bond had already parted, isn't counted.", "r²SCAN+rVV10": -3.79, "rev-vdW-DF2": -3.35, "RPBE": -1.79}, {"member": "1", "note": "Its own record lists a doubt. It counts from a metastable form of the surface, which other members may not.", "r²SCAN+rVV10": -0.55, "rev-vdW-DF2": -0.52, "RPBE": -0.23}, {"member": "2", "r²SCAN+rVV10": 0.47, "rev-vdW-DF2": 0.52, "RPBE": 0.59}], "agreement": {"margin": 0.03, "all methods but RPBE": {"on_each_member's_sign": {"agree": 3, "disagree": 0}, "on_each_pair's_order": {"agree": 3, "disagree": 0}}, "all methods": {"on_each_member's_sign": {"agree": 3, "disagree": 0}, "on_each_pair's_order": {"agree": 3, "disagree": 0}}, "rev-vdW-DF2 against r²SCAN+rVV10": {"on_each_member's_sign": {"agree": 3, "disagree": 0}, "on_each_pair's_order": {"agree": 3, "disagree": 0}, "mean_difference": 0.173, "mean_absolute_difference_as_percent_of_the_mean_size": 10.8, "mean_absolute_difference_in_changes_between_members_as_percent_of_their_mean_size": 9.6}, "RPBE against r²SCAN+rVV10": {"on_each_member's_sign": {"agree": 3, "disagree": 0}, "on_each_pair's_order": {"agree": 3, "disagree": 0}, "mean_difference": 0.813, "mean_absolute_difference_as_percent_of_the_mean_size": 50.7, "mean_absolute_difference_in_changes_between_members_as_percent_of_their_mean_size": 44.1}}}]}